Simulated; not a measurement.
{"formula": "Ac2CdTcO6", "space_group": "C2/m", "property": "magnetic ground state among collinear orders", "method": {"name": "r²SCAN", "program": "dft", "known_error": "On insulators without a U in our tests, it told rightly whether a magnet has a net moment or is an antiferromagnet in 124 of 135, missed measured ordered moments by 0.4 μB on average, and gave an order to 9 of 22 that really have none."}, "notes": ["The moments are spins alone, and a site's is that within a sphere whose radius is about 0.4 of its atom's shortest bond. That holds only a third to three quarters of a 4d or 5d ion's spin.", "A label such as O1 counts that element's sites, in the structure's order.", "The values with spin–orbit coupling rest on a further run, with no atom moved and the spins started along c. All the others leave it out."], "caution": "Some of these results are doubtful; see the notes after them.", "values": {"magnetic_order": "antiferromagnetic", "kind_of_order_is_decided_in_this_method": true, "net_moment_μB_per_formula_unit": 0.0, "site_moments_μB": {"Tc": [1.7, -1.7], "O1": [0.07, -0.07], "O2": [0.07, -0.07]}, "with_spin_orbit": {"sizes_of_spin_moments_μB": {"Tc": 1.7}}, "without_it_on_the_same_k_points": {"sizes_of_spin_moments_μB": {"Tc": 1.7}}, "list_of_orders": [{"order": "the ground state's order (spins opposed in all of the Tc–Tc pairs at 5.80 Å, half at 5.83 Å and 2/3 at 5.93 Å)", "energy_meV_per_magnetic_atom": -7.6}, {"order": "spins opposed in all of the Tc–Tc pairs at 5.80 Å, half at 5.83 Å and 1/3 at 5.93 Å", "energy_meV_per_magnetic_atom": -6.4}, {"order": "spins opposed in none of the Tc–Tc pairs at 5.80 Å, none at 5.83 Å and all at 5.93 Å", "energy_meV_per_magnetic_atom": -5.5}, {"order": "spins opposed in none of the Tc–Tc pairs at 5.80 Å, all at 5.83 Å and 2/3 at 5.93 Å", "energy_meV_per_magnetic_atom": -2.0}, {"order": "parallel spins", "energy_meV_per_magnetic_atom": 0}]}, "structure": {"cell": {"a": 10.115, "b": 5.796, "c": 5.943, "beta": 124.59}, "sites": [["Cd", "2a", 0, 0, 0], ["Ac", "4i", 0.2479, 0, 0.7349], ["Tc", "2d", 0, 0.5, 0.5], ["O", "4i", 0.2683, 0, 0.1706], ["O", "8j", 0.0585, 0.2596, 0.3254]], "relaxed_in": "r²SCAN", "starting_structure": "a calculated one from the Alexandria database"}, "ground_state": {"method": "r²SCAN", "program": "dft", "energy_above_hull_meV_per_atom": 0}, "notes_on_the_results": {"notes": ["By their coarse meshes of k-points, the list's energies can be several meV off.", "Spins are opposed in all of the Tc–Tc pairs at 5.80 Å and in half at 5.83 Å. The spins form alternating (1 1 −1) layers, 4.1 Å apart.", "This is the lowest state found from seven collinear starts. The list's distances and energies, per Tc, are from rougher runs with fewer k-points, on the structure relaxed from parallel spins. With the full k-points, and relaxed only where that promised a gain, this state lies 7.6 meV per Tc below parallel spins. Relaxing this order promised next to no gain, so its structure is the one to which the parallel start relaxed. The list leaves out further states, from 0.0 up.", "Without a U, the gap in r²SCAN of a compound with moments on an open d shell can be several times too narrow."]}}